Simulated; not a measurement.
{"formula": "Mg3Au2In", "space_group": "P4/mmm", "property": "Bader charges", "method": {"name": "r²SCAN, with Bader's analysis of the density", "program": "our DFT code", "known_error": "In our tests on over 100 crystals, our DFT code's and VASP's mean charges of an element differed by 0.01 e in the median, and by about 0.3 e at most, in perchlorates, where our DFT code's match a calculation with all the electrons."}, "notes": ["Sites are numbered by element in the order of the structure's list, and are given only where an element's atoms differ by 0.05 e or more.", "A Bader charge is not an oxidation state: in a salt it's usually smaller, and in an alloy it also counts how the atoms share the space.", "Our own script averages the atoms' charges, and gives any maximum of the density on a bond between two like atoms of a non-metal or metalloid to those atoms.", "Electrons between the atoms, as in an electride, count as an atom's unless the density has a maximum there.", "The values leave out spin–orbit coupling."], "values": {"mean_charges_e": {"Mg": 1.59, "Au": -1.83, "In": -1.09}, "charges_of_unlike_sites_e": {"Mg1": 1.62, "Mg2": 1.57}, "mean_basin_volumes_Å3": {"Mg": 6.2, "Au": 31.2, "In": 34.5}}, "structure": {"cell": {"a": 3.276, "c": 10.768}, "sites": [["Mg", "1a", 0, 0, 0], ["Mg", "2g", 0, 0, 0.2994], ["Au", "2h", 0.5, 0.5, 0.1519], ["In", "1d", 0.5, 0.5, 0.5]], "relaxed_in": "r²SCAN", "starting_structure": "a calculated one from the Alexandria database"}, "ground_state": {"method": "r²SCAN", "program": "our DFT code", "energy_above_hull_meV_per_atom": 29, "magnetic_order": "none"}, "run_times": {"this_property": ["Our DFT code, r²SCAN single point with Bader charges (6 atoms, 726 k-points): 13 s on 4 vCPUs (AMD EPYC)."]}}